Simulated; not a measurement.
{"formula": "Ca2Mg2CuP3", "space_group": "P6_3/mmc", "property": "infrared spectrum", "method": {"name": "r²SCAN, from the harmonic vibrations at Γ and the Born charges", "program": "dft", "known_error": "In our tests of r²SCAN on 200 measured infrared and Raman lines of 41 crystals, half of the frequencies were within 1.6% and nine in ten within 7%, soft ones worst, but no intensity was compared with a measurement."}, "notes": ["By symmetry, the optical modes are 3A1g + 3E1g + 5E2g, seen in Raman spectra alone; 4A2u + 4E1u, seen in infrared spectra alone; and 5B1g + 3B2u + 3E2u, seen in neither.", "Only a few kinds of bond are examined in naming a mode's motion, so it may also stretch others.", "The lines are at their harmonic, transverse frequencies. Stability away from Γ wasn't calculated. Intensities are areas, averaged over directions and for a mole of the formula as it's written. A relative one has the largest as 100, and is null where symmetry forbids the line. Brackets give the direction of the field that is absorbed. Only the main shares of the kinetic energy are given."], "values": {"infrared_active_lines": 8, "strongest_line_cm-1": 348, "its_intensity_km_per_mol": 1500, "total_intensity_km_per_mol": 3960, "highest_polar_longitudinal_frequency_cm-1": 392, "lines": [{"frequency_cm-1": 56, "symmetry": "E2g", "relative_intensity": null, "raman_active": true, "kinetic_energy": "Cu 48%, Ca 28%, P 22%"}, {"frequency_cm-1": 63, "symmetry": "E2u", "relative_intensity": null, "raman_active": false, "kinetic_energy": "P 43%, Mg 36%, Ca 22%"}, {"frequency_cm-1": 79, "symmetry": "B1g", "relative_intensity": null, "raman_active": false, "kinetic_energy": "Cu 66%, Ca 18%, P 15%"}, {"frequency_cm-1": 96, "symmetry": "B2u", "relative_intensity": null, "raman_active": false, "kinetic_energy": "P 45%, Mg 38%, Ca 18%"}, {"frequency_cm-1": 99, "symmetry": "E1u (⊥ c)", "relative_intensity": 0, "raman_active": false, "kinetic_energy": "Cu 43%, P 34%, Mg 22%"}, {"frequency_cm-1": 118, "symmetry": "A2u (∥ c)", "relative_intensity": 0, "raman_active": false, "kinetic_energy": "Cu 69%, P 17%"}, {"frequency_cm-1": 124, "symmetry": "E1g", "relative_intensity": null, "raman_active": true, "kinetic_energy": "Ca 67%, P 22%"}, {"frequency_cm-1": 140, "symmetry": "E2g", "relative_intensity": null, "raman_active": true, "kinetic_energy": "Ca 34%, Cu 28%, P 25%"}, {"frequency_cm-1": 160, "symmetry": "B1g", "relative_intensity": null, "raman_active": false, "kinetic_energy": "Ca 35%, Cu 34%, P 30%"}, {"frequency_cm-1": 165, "symmetry": "E2u", "relative_intensity": null, "raman_active": false, "kinetic_energy": "Ca 78%"}, {"frequency_cm-1": 172, "symmetry": "E1u (⊥ c)", "relative_intensity": 27, "raman_active": false, "kinetic_energy": "Ca 69%, Cu 16%"}, {"frequency_cm-1": 190, "symmetry": "E1g", "relative_intensity": null, "raman_active": true, "kinetic_energy": "P 39%, Ca 33%, Mg 28%"}, {"frequency_cm-1": 191, "symmetry": "E2g", "relative_intensity": null, "raman_active": true, "kinetic_energy": "P 35%, Ca 34%, Mg 25%"}, {"frequency_cm-1": 196, "symmetry": "A2u (∥ c)", "relative_intensity": 1, "raman_active": false, "kinetic_energy": "P 68%"}, {"frequency_cm-1": 206, "symmetry": "A1g", "relative_intensity": null, "raman_active": true, "kinetic_energy": "Ca 60%, P 28%"}, {"frequency_cm-1": 212, "symmetry": "A2u (∥ c)", "relative_intensity": 77, "raman_active": false, "kinetic_energy": "Ca 53%, P 45%"}, {"frequency_cm-1": 246, "symmetry": "B1g", "relative_intensity": null, "raman_active": false, "kinetic_energy": "P 73%, Mg 19%"}, {"frequency_cm-1": 251, "symmetry": "E1u (⊥ c)", "relative_intensity": 42, "raman_active": false, "kinetic_energy": "P 78%, Cu 19%", "motion": "stretches Cu–P"}, {"frequency_cm-1": 251, "symmetry": "E2g", "relative_intensity": null, "raman_active": true, "kinetic_energy": "P 78%, Cu 19%", "motion": "stretches Cu–P"}, {"frequency_cm-1": 269, "symmetry": "B2u", "relative_intensity": null, "raman_active": false, "kinetic_energy": "Ca 82%"}, {"frequency_cm-1": 281, "symmetry": "A1g", "relative_intensity": null, "raman_active": true, "kinetic_energy": "Mg 88%", "motion": "stretches Mg–P"}, {"frequency_cm-1": 283, "symmetry": "B1g", "relative_intensity": null, "raman_active": false, "kinetic_energy": "Mg 78%, P 17%"}, {"frequency_cm-1": 303, "symmetry": "A1g", "relative_intensity": null, "raman_active": true, "kinetic_energy": "P 66%, Ca 34%"}, {"frequency_cm-1": 304, "symmetry": "B1g", "relative_intensity": null, "raman_active": false, "kinetic_energy": "P 65%, Ca 34%"}, {"frequency_cm-1": 334, "symmetry": "A2u (∥ c)", "relative_intensity": 17, "raman_active": false, "kinetic_energy": "Mg 55%, P 37%", "motion": "stretches Mg–P"}, {"frequency_cm-1": 348, "symmetry": "E1u (⊥ c)", "relative_intensity": 100, "raman_active": false, "kinetic_energy": "Mg 52%, P 48%", "motion": "stretches Mg–P"}, {"frequency_cm-1": 348, "symmetry": "E2u", "relative_intensity": null, "raman_active": false, "kinetic_energy": "Mg 52%, P 48%", "motion": "stretches Mg–P"}, {"frequency_cm-1": 354, "symmetry": "E2g", "relative_intensity": null, "raman_active": true, "kinetic_energy": "Mg 61%, P 39%", "motion": "stretches Mg–P"}, {"frequency_cm-1": 354, "symmetry": "E1g", "relative_intensity": null, "raman_active": true, "kinetic_energy": "Mg 61%, P 39%", "motion": "stretches Mg–P"}, {"frequency_cm-1": 364, "symmetry": "B2u", "relative_intensity": null, "raman_active": false, "kinetic_energy": "Mg 50%, P 49%", "motion": "stretches Mg–P"}]}, "structure": {"cell": {"a": 4.142, "c": 21.77}, "sites": [["Ca", "4e", 0, 0, 0.1615], ["Mg", "4f", "1/3", "2/3", 0.543], ["Cu", "2c", "1/3", "2/3", 0.25], ["P", "2d", "1/3", "2/3", 0.75], ["P", "4f", "1/3", "2/3", 0.0796]], "relaxed_in": "r²SCAN", "starting_structure": "a calculated one, made by putting other elements into a structure from the Materials Project or the Crystallography Open Database and relaxing it with the learned potential PET-OMat"}, "ground_state": {"method": "r²SCAN", "program": "dft", "energy_above_hull_meV_per_atom": 15, "magnetic_order": "none"}, "notes_on_the_results": {"notes": ["The Born charges, as means over directions and each element's atoms, are 2.42 for Ca, 1.74 for Mg, 0.35 for Cu and −2.89 for P.", "The remaining notes are on the crystal's structure and ground state.", "At its size, the gap in r²SCAN is typically 20 to 40% too narrow, by our tests, and can be under half the real one."]}, "run_times": {"this_property": ["r²SCAN DFPT Γ-point phonons, permittivity and Born charges with their ground state (16 atoms, 98 k-points, 588-point k-mesh for the density and further k-points of its own for the field's response): 2.2 min on 16 vCPUs (AMD EPYC)."]}}